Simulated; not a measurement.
{"formula": "Rb3PbHg2F9", "space_group": "P-3m1", "property": "spin–orbit splittings at the band edges", "method": {"name": "r²SCAN with spin–orbit coupling", "program": "dft", "known_error": "In our tests on 11 semiconductors with no atom heavier than tellurium, r²SCAN's split-off energies were typically 5% under the measured ones (in Carrier and Wei, arXiv:cond-mat/0403409), while its gaps are usually too narrow, and its spin splittings have had only one test against measurement (Sakano et al., arXiv:1205.3005)."}, "notes": ["The bands, and so the gap, were made self-consistent with spin–orbit coupling, with no atom moved.", "The crystal has an inversion, which with time reversal keeps every level twofold, so no band's spins are split."], "caution": "The crystal's structure or ground state is in some doubt; see the notes after the results.", "values": {"r²SCAN_gap_without_the_coupling_eV": 1.63, "r²SCAN_gap_with_the_coupling_eV": 1.55, "valence_top_at": "H", "conduction_bottom_at": "A", "valence_spin_splitting_meV": 0, "valence_spin_splitting_coefficient_α_eV_Å": 0, "conduction_spin_splitting_meV": 0, "conduction_spin_splitting_coefficient_α_eV_Å": 0}, "structure": {"cell": {"a": 6.464, "c": 8.217}, "sites": [["Rb", "1a", 0, 0, 0], ["Rb", "2d", "1/3", "2/3", 0.2842], ["Pb", "1b", 0, 0, 0.5], ["Hg", "2d", "1/3", "2/3", 0.8349], ["F", "3e", 0.5, 0, 0], ["F", "6i", 0.1636, 0.8364, 0.6858]], "relaxed_in": "r²SCAN", "starting_structure": "a calculated one from the Alexandria database"}, "ground_state": {"method": "r²SCAN", "program": "dft", "energy_above_hull_meV_per_atom": 22, "magnetic_order": "none"}, "notes_on_the_results": {"notes": ["Without the coupling, neither edge is a threefold level that lies clear of the other bands, so no split-off energy is given.", "The remaining notes are on the crystal's structure and ground state.", "Spin–orbit coupling narrows the gap in r²SCAN little, if at all. In our tests on such compounds of Pb, Bi or Po, that gap was typically 20 to 30% narrower than HSE06's, which may itself be too wide."]}, "run_times": {"this_property": ["r²SCAN+SOC single point with band energies (15 atoms, 36 k-points, with a search for the band edges over many further k-points): 16 s on 16 vCPUs (Intel Xeon)."]}}